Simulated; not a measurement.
{"formula": "V3Fe2Pt3", "space_group": "Immm", "property": "orbital make-up of the electronic states", "method": {"name": "r²SCAN, with Löwdin's projections of the states", "program": "our DFT code", "known_error": "In our tests on 61 crystals, our DFT code and VASP agreed within 0.05 eV on a centre and 1 point on a share nine times in ten, but another choice of orbitals often changes a share by 10 to 60% of itself, and typically moves a centre by 0.1 eV, or by 0.3 for an early metal's d and 0.7 for a metal's p."}, "notes": ["Our DFT code projects the states on free atoms' orbitals, made orthogonal by Löwdin's method, and our own script averages over energy, so counts and shares are approximate.", "A shell's centre is the mean energy of the middle 80% of its filled states, over all its element's atoms, and its marks are the means around their 10% and 90% points. Its count includes its share of the bonds, so a formally empty shell has one too.", "Energies are from the Fermi level, and states are counted down to −12 eV, or −17 for V 3d. A shell may have gaps between its marks, so its centre is a mean and needn't be a level. Weight in a distant band can pull a mark far out, and the centre too.", "Densities of states are of both spins, and are converged to about 5%, except beside narrow peaks and in dips. Those at the Fermi level are averaged over about 0.1 eV, so beside a steep edge they take in its tail.", "The rest of the states lies in shells that aren't named, such as most elements' outer s, or in no orbital, as between the atoms. Most metals' empty p shells aren't projected on, so their neighbours' counts and shares take in part of that weight.", "These states are calculated without spin–orbit coupling, which would split Pt 5d.", "The remaining notes are on the crystal's structure and ground state.", "r²SCAN puts the magnetic metals Cr, Fe and Co too low in energy beside many of their compounds, so one that has been made can seem unstable, most of all where that element is among its competing phases.", "r²SCAN can give a metal moments that are too large, or that the real one lacks, and can choose the wrong order.", "r²SCAN's large moments on V made several metals' volumes over 5% too large in our tests."], "structure": {"cell": {"a": 3.816, "b": 3.932, "c": 14.858}, "sites": [["V", "2a", 0, 0, 0], ["V", "4j", 0.5, 0, 0.3631], ["Fe", "4i", 0, 0, 0.2496], ["Pt", "2c", 0.5, 0.5, 0], ["Pt", "4j", 0.5, 0, 0.1277]], "relaxed_in": "r²SCAN", "starting_structure": "a calculated one from the Alexandria database"}, "values": {"filled_shells": {"V 3d": {"electrons_per_atom": 3.9, "centre_eV": -1.9, "lower_mark_eV": -5.1, "upper_mark_eV": -0.4}, "Fe 3d": {"electrons_per_atom": 6.6, "centre_eV": -3.11, "lower_mark_eV": -5.2, "upper_mark_eV": -0.9}, "Pt 5d": {"electrons_per_atom": 8.9, "centre_eV": -4.06, "lower_mark_eV": -5.8, "upper_mark_eV": -1.7}}, "states_at_the_fermi_level_per_eV_per_atom": 0.66, "mean_states_per_eV_per_atom_in_ranges_from_the_fermi_level": {"−1.5 to 0 eV": 1.05, "−0.3 to 0 eV": 0.68, "0 to 0.3 eV": 0.74, "0 to 1.5 eV": 0.81}, "shares_at_the_fermi_level_percent": {"V 3d": 52, "Fe 3d": 17, "Pt 5d": 16, "the rest": 14}, "states_at_the_fermi_level_per_eV_per_atom_of_its_element": {"V 3d": 0.92, "Fe 3d": 0.46, "Pt 5d": 0.29}}, "ground_state": {"method": "r²SCAN", "program": "our DFT code", "energy_above_hull_meV_per_atom": 77, "magnetic_order": "ferrimagnetic"}, "notes_on_the_results": {"notes": ["Within 1.5 eV of the Fermi level the density of states, per eV and atom and averaged over about 0.1 eV, is highest (1.46) at the upper end of that range. Within 1.5 eV of the Fermi level it is lowest (0.56) at +1.00 eV."]}, "run_times": {"this_property": ["Our DFT code, r²SCAN single point with density of states (8 atoms, 10×10×10 k-mesh, 18×18×18 k-mesh for the density of states, spin-polarised): 1.9 min on 16 vCPUs (AMD EPYC)."]}}